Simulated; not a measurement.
{"material": "amorphous Al₂O₃ on Si", "family": "amorphous insulators on silicon, germanium and other cubic channels", "design": {"channel": "Si", "host": "Al", "guest": null, "share": 0.2, "nitrogen": 0}, "what": "band alignment of amorphous Al₂O₃ and Si(001), as the mean of 10 stacks", "method": "A stack is periodic, with two abrupt interfaces on Si(001), and has no native oxide, interlayer or hydrogen. No fixed charge is added. The insulator has just enough extra anions to take the electrons of the faces' cut bonds. The insulator was melted and quenched between the faces by the learned potential PET-MAD, with every mass set to 25 u, under restraints that keep the channel whole, its back bonds free of anions, the anions apart and the film unpolarised. Then r²SCAN relaxed it for up to about eight steps at one k-point, with the channel's inner planes held, and lined up the two sides by the potentials at their atoms. The insulator's edges are medians over 6 cells of the glass alone, which PET-MAD quenched and r²SCAN relaxed. They are from PBE0 with 1/ε∞ of exact exchange, in one snapshot of PET-MAD's zero-point and 300 K vibrations. The channel's edges are HSE06's at r²SCAN's lattice, with the valence edge raised as spin–orbit coupling raises r²SCAN's. The code is our DFT code, but for the channel's lattice and spin–orbit shift and the glass's ε∞, which are VASP's. VASP is version 6.6.1, in our patched build r9 for the channel, and our patched build r10 for the permittivity. Stacks and cells of the glass are tested by their structures, with limits of our own, and those that fail are left out of the means. A stack fails if no chain of bonds leads through its insulator, if it holds a molecule of N₂, or if it partly crystallised. A cell of the glass fails for either of the last two reasons, and also counts as partly crystallised if neighbouring cations' bond-order vectors q₆ overlap by over 0.5 on average. One with a bond between two anions is also run in r²SCAN on 2×2×2 k-points, and fails unless it has a gap of at least 0.5 eV there. Any that fail several tests are counted under only one. The method's own check against measurements was made without these tests. PET-MAD gives forces in two ways, as the gradient of its energy and by a quicker direct prediction, which needn't agree with it. The glass alone was quenched with the gradient. The stacks, and the glasses in the method's own check against measurements, were quenched with the direct forces. On average, the middles of the stacks' films are 92% as dense as the glass. In 1 of the 10 stacks that count, the potential bends inside the channel as if that had lost electrons to the film. The optical permittivity is from r²SCAN in VASP.", "check_against_measurements": {"summary": "This method failed its check, against internal photoemission from one group on 12 channels and photoemission from seven groups on silicon. Between channels, a change in the insulator's conduction edge over the channel's valence edge was 0.68 eV off (root mean square), where 0.5 was allowed and predicting no change gives 0.70. A change of insulator was 0.69 eV off for electrons, against 0.64, and 0.87 for holes, against 0.92. Without silica, both were about twice as far off as predicting no change. Against internal photoemission, the conduction edges of insulators other than silica lay 0.5 eV too low on silicon, on average, and 0.5 eV too high on germanium. Barriers for holes were 0.7 eV too high on average, and Al₂O₃'s and HfO₂'s on silicon 0.9 to 2.3 eV too high. Nine of the alloy channels weren't compared, SiGe among them. The channel's gap, which the barrier for electrons subtracts, is unchecked, as are the density, the permittivity and the bonds.", "properties": {}}, "caveats": ["The potential feels no long-range field, and it sets where the ions near the interface end up, and so the interface's dipole. Melting eight pairs again in r²SCAN moved their mean barriers by up to 0.7 eV, and the standard errors leave that out.", "A stack has a gap if r²SCAN gives it over 0.3 eV at its one k-point. The others are averaged in, and the mean is unsound if they are the majority.", "By our own rule, a cell is partly crystallised if its cations' strongest Bragg peak is over half a perfect crystal's. Glassy ones have 0.15 to 0.4 of it, and some lie between.", "The hybrid's gaps of these glasses can miss those of real films by about 2 eV either way. Silica's is 9.9 eV against a measured 8.9 (Afanas'ev and Stesmans, 2000)."], "why_null": "On silicon, melts by this potential put the conduction edges of Al₂O₃, AlN and ZrO₂ 0.9 to 1.7 eV below those from internal photoemission, so such melts' barriers are left null where the cations are mostly Al or mostly Zr.", "against_photoemission": "In this design's mean, the insulator's conduction edge over the channel's valence edge is 1.21 eV below the median of 4 series of measurements (whose values span 0.6 eV), and the barrier for holes is 1.61 eV above the median of 6 series of measurements (whose values span 1.0 eV).", "percent_of_stacks_with_a_gap": 90.0, "channel_gap_ev": 1.117, "values": {"electron_barrier_ev": null, "hole_barrier_ev": null, "insulator_gap_ev": 7.017, "density_g_cm3": 3.015, "optical_permittivity": 2.713}, "standard_errors_of_sampling": {"electron_barrier_ev": null, "hole_barrier_ev": null, "insulator_gap_ev": 0.082, "density_g_cm3": 0.067, "optical_permittivity": 0.039}, "standard_deviation_between_stacks_ev": 0.834, "with_the_glass_edges_from": {"r2scan": {"electron_barrier_ev": null, "hole_barrier_ev": null}, "hse06": {"electron_barrier_ev": null, "hole_barrier_ev": null}, "dielectric_dependent_pbe0_at_rest": {"electron_barrier_ev": null, "hole_barrier_ev": null}}, "tests_of_the_structures": {"stacks": {"calculated": 10, "passed": 10}, "cells_of_the_glass": {"calculated": 6, "passed": 6}}, "definitions": "The barrier for holes is the channel's valence edge less the insulator's, and that for electrons is the insulator's conduction edge less the channel's. By our own rule, the glass's valence edge passes over one filled level for every 20 anions, which in oxides usually puts it 0.2 to 0.7 eV under the highest, and with nitrogen can put it further. Its conduction edge passes over up to as many empty levels that are spread over fewer than ten atoms.", "run_times": ["r²SCAN and HSE06 on the channel's crystal in our DFT code (8 atoms): 26 s on 16 vCPUs (Intel Xeon).", "melt and quench of the insulator on the channel with PET-MAD, 10 runs (239 atoms): 743 to 2,150 s each on 16 vCPUs (AMD EPYC, Intel Xeon).", "r²SCAN relaxation of the stack in our DFT code, 10 runs (239 atoms): 76 to 174 s each on 16 vCPUs (AMD EPYC, Intel Xeon).", "melt, quench and vibrations of the glass with PET-MAD, on its energy's gradient, 6 runs (125 atoms): 4,815 to 4,886 s each on 4 vCPUs (AMD EPYC).", "r²SCAN relaxation of the glass in our DFT code, 6 runs (125 atoms): 53 to 286 s each on 16 vCPUs (AMD EPYC).", "levels of the glass in our DFT code, once with HSE06 and twice with dielectric-dependent PBE0, 6 runs (125 atoms): 140 to 307 s each on 16 vCPUs (AMD EPYC, Intel Xeon)."]}